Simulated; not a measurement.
{"formula": "NdScO3", "space_group": "Pnma", "property": "the band gap in LAK, TASK, mTASK or HLE17, semilocal stand-ins for a hybrid", "method": {"name": "a meta-GGA made for gaps, starting from the crystal as relaxed in r²SCAN", "program": "VASP 6.6.1", "settings": {"functional": "LAK"}, "run_in": "LAK", "in_general": "Each meta-GGA is self-consistent on the ground state's structure and magnetic order, without spin–orbit coupling. In our tests against measured gaps, mean errors for s–p semiconductors and wide-gap insulators were: TASK +0.1 and −0.5 eV, mTASK +0.4 and +0.5, LAK −0.2 and −2.4, HLE17 −0.3 and −1.7, and r²SCAN −0.6 and −2.5. All were low for oxides with empty d shells, and TASK averaged −0.7 in oxides and fluorides. VASP gives the levels, and our own scripts find the band edges. Any check in GPAW calls Libxc through a wrapper of our own for LAK and HLE17, and makes some of its PAW files afresh.", "caveats": ["Our PAW files hold the 4f electrons of Nd in the core, as those of a trivalent ion, so its 4f moments and levels are left out unless a method treats that shell by name."]}, "structure": {"cell": {"a": 5.8, "b": 8.02, "c": 5.579}, "sites": [["Nd", "4c", 0.0562, 0.25, 0.4844], ["Sc", "4a", 0, 0, 0], ["O", "4c", 0.4602, 0.25, 0.6081], ["O", "8d", 0.2002, 0.5572, 0.6991]], "relaxed_in": "r²SCAN", "starting_structure": "a measured one from the Crystallography Open Database"}, "values": {"band_gap_in_LAK_in_eV": 5.09, "excess_of_the_least_direct_gap_over_the_band_gap_in_LAK_in_eV": 0}, "notes_on_the_results": {"notes": ["Band gap in LAK, by VASP, on the structure that r²SCAN gave: 5.09 eV, direct, at Γ.", "Band gap in r²SCAN itself, by our DFT code in the ground state: 4.92 eV, direct, at Γ."]}, "run_times": {"this_calculation": ["VASP, LAK ground state and band-edge search (20 atoms, 36 k-points): 14 min on 16 vCPUs (AMD EPYC)."]}}